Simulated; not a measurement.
{"formula": "UO2(H2AsO4)2·H2O", "space_group": "C2/c", "property": "electronic permittivity and Born charges", "method": {"name": "HSE06 perturbation theory, with the ions held, on the structure from r²SCAN+rVV10", "program": "dft", "known_error": "In our tests of HSE06 on 19 crystals without moments, the electronic permittivity was typically 2% from the measured one, and at worst 35% too low, but no tested crystal was molecular or hydrogen-bonded or had Pa or a heavier actinide."}, "notes": ["The indices and the reflectance, at normal incidence, hold well below the gap and above the vibrations, and the polarisability is by Clausius and Mossotti's relation. A single permittivity is a mean over directions, and the single index and the reflectance follow from the mean electronic permittivity. The principal indices are listed lowest first, and the birefringence is their spread.", "Tensors have x along a and y in the plane of a and b, and a Born tensor is that of the atom at its site's listed position, with a row for each direction of the field. An element's sites are numbered in the structure's order.", "The structure's stability wasn't tested in HSE06.", "The values leave out spin–orbit coupling.", "The remaining notes are on the crystal's structure and ground state.", "Where empty 5f levels set the gap, that in r²SCAN+rVV10 can be far narrower than a hybrid functional's, and we haven't tested it against measurement.", "With spin–orbit coupling a gap in r²SCAN+rVV10 is usually too narrow, so it needn't be nearer the real one than the gap without."], "structure": {"cell": {"a": 13.091, "b": 8.765, "c": 8.896, "beta": 125.12}, "sites": [["U", "4e", 0, 0.1519, 0.25], ["H", "8f", 0.028, 0.1883, 0.6917], ["H", "8f", 0.0986, 0.399, 0.0815], ["H", "8f", 0.2432, 0.1081, 0.2207], ["As", "8f", 0.1861, 0.4935, 0.94], ["O", "4e", 0, 0.8758, 0.25], ["O", "8f", 0.0541, 0.1546, 0.4853], ["O", "8f", 0.0726, 0.4122, 0.9526], ["O", "8f", 0.1243, 0.364, 0.2859], ["O", "8f", 0.1998, 0.0536, 0.3488], ["O", "8f", 0.2297, 0.3515, 0.8566]], "relaxed_in": "r²SCAN+rVV10", "starting_structure": "a calculated one from the Materials Project"}, "values": {"electronic_permittivity": 2.85, "refractive_index": 1.69, "principal_refractive_indices": [1.662, 1.68, 1.723], "birefringence": 0.061, "reflectance_below_the_gap": 0.066, "electronic_polarisability_Å3_per_formula_unit": 19.0, "electronic_permittivity_tensor": [[2.83, 0, -0.04], [0, 2.76, 0], [-0.04, 0, 2.96]], "born_charges_e": [{"site": "U", "mean": 5.24, "tensor": [[5.19, 0, 0.05], [0, 5.12, 0], [0.8, 0, 5.42]]}, {"site": "H1", "mean": 0.6, "tensor": [[0.58, -0.01, -0.09], [0.17, 0.51, -0.13], [-0.2, -0.08, 0.71]]}, {"site": "H2", "mean": 0.75, "tensor": [[0.66, 0.07, -0.72], [0.09, 0.35, -0.32], [-0.45, -0.2, 1.24]]}, {"site": "H3", "mean": 0.76, "tensor": [[1.14, 0.31, -0.68], [-0.06, 0.25, 0.02], [-0.71, -0.25, 0.89]]}, {"site": "As", "mean": 3.51, "tensor": [[3.18, -0.1, 0.58], [0.2, 3.46, -0.19], [-0.04, -0.03, 3.89]]}, {"site": "O1", "mean": -1.13, "tensor": [[-0.91, 0, 0], [0, -1.57, 0], [0.14, 0, -0.89]]}, {"site": "O2", "mean": -1.29, "tensor": [[-0.88, 0.06, 0.55], [-0.02, -0.65, 0.1], [0.56, 0.03, -2.35]]}, {"site": "O3", "mean": -1.37, "tensor": [[-1.58, -0.35, 0.38], [-0.45, -1.08, 0.25], [0.36, 0.19, -1.45]]}, {"site": "O4", "mean": -1.82, "tensor": [[-1.47, -0.69, -0.07], [-0.64, -2.23, -0.49], [-0.12, -0.55, -1.75]]}, {"site": "O5", "mean": -1.84, "tensor": [[-2.21, 0.38, -0.47], [0.53, -1.22, 0.4], [-0.45, 0.52, -2.09]]}, {"site": "O6", "mean": -1.36, "tensor": [[-1.55, 0.2, 0.5], [0.34, -1.18, -0.18], [0.59, -0.11, -1.34]]}]}, "ground_state": {"method": "r²SCAN+rVV10", "program": "dft", "energy_above_hull_meV_per_atom": 0, "magnetic_order": "none"}, "run_times": {"this_property": ["HSE06 single point (40 atoms, 12 k-points): 1.8 min on 16 vCPUs (Intel Xeon).", "HSE06 DFPT permittivity and Born charges with their ground state (40 atoms, 12 k-points): 5.6 min on 32 vCPUs (Intel Xeon).", "Together these used 3.5 vCPU-hours."]}}